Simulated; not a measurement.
{"formula": "GaAl2N3", "space_group": "Cc", "property": "point defect", "of": {"defect": "O on N's site", "site": ["N", "4a", 0.3692, 0.4123, 0.118]}, "method": {"name": "HSE06 supercell at one k-point, with the atoms held where r²SCAN left them after a search in PBEsol, and corrected for its size", "program": "VASP 6.6.1, with our DFT code for the band gap and the permittivities, and pydefect 0.10.1 for the correction"}, "notes": ["Only the nearest neighbours are listed, so longer bonds may be left out.", "The remaining notes are on the crystal's structure and ground state.", "The gap in r²SCAN is typically 20 to 30% too narrow, by our tests."], "caution": "Some of these results are doubtful; see the notes after them.", "structure": {"cell": {"a": 5.403, "b": 9.359, "c": 5.404, "beta": 109.48}, "sites": [["Ga", "4a", 0, 0.0844, 0], ["Al", "4a", 0, 0.2512, 0.4998], ["Al", "4a", 0.4993, 0.0831, 0.4998], ["N", "4a", 0.3692, 0.4123, 0.118], ["N", "4a", 0.3716, 0.245, 0.6281], ["N", "4a", 0.3837, 0.083, 0.1286]], "relaxed_in": "r²SCAN", "starting_structure": "a calculated one from the Alexandria database"}, "values": {"host_band_gap_eV": 4.57, "stable_charges": null, "transition_levels": [{"charges": "+1/-1", "above_valence_band_eV": null, "below_conduction_band_eV": null}]}, "ground_state": {"method": "r²SCAN", "program": "our DFT code", "energy_above_hull_meV_per_atom": 18, "magnetic_order": "none"}, "notes_on_the_results": {"notes": ["Charges from +1 to −1 were calculated, in a supercell of 96 atoms whose images lie 10.8 Å apart. There, at one mean-value k-point, away from Γ, VASP relaxed 13 defect structures with PBEsol, and then, with r²SCAN, the best at each charge that the defect held. A relaxation stops, often at its first step in the second functional, once it is predicted to gain under 4 meV more in the first or 8 meV in the second, and that gain is counted. One that runs out of steps may have up to 50 meV left. The size correction (after Kumagai and Oba) uses a static permittivity of 8.5 to 8.6 by axis. Of three sites it is on the one that is lowest at a charge of +1, by 0.00 and 0.01 eV in PBEsol. Its other charges were started only there, and on another site its levels may differ.", "VASP then ran HSE06 on four of the defect's structures and on the perfect cell, with the atoms held. Those are the states that were stable in r²SCAN or might become so, and the hybrid hasn't tested any other charge. The valence-band top is the perfect cell's highest level, moved by r²SCAN's step from its k-point to the true top, and the gap of 4.6 eV is HSE06's by our DFT code.", "As the Fermi level rises through the gap, the defect's charge seems to go from +1 to −1. (+1/−1) isn't settled: at a charge of 0, the study in r²SCAN, with self-interaction taken out, traps its electron, and the hybrid binds it less than that study does, and by under 0.6 eV if at all, on a structure from that study. Whatever that state's energy, the charges +1 and −1 cross 4.37 eV above the valence-band top and 0.20 eV below the conduction-band bottom, so the donor level is at least that deep. The charge of −1 may not be stable at all, since the state at a charge of 0 may lie lower.", "Counting from the valence-band top, the study from r²SCAN's energies, in the same gap, has (+1/0) at 4.01 eV. That study's energy at a charge of 0 isn't plain r²SCAN's, whose self-interaction tends to spread a carrier. The trapped electron's energy is taken from its orbital, as calculated in the same structure without that carrier. Not all of that study's levels are settled.", "At a charge of +1, it has 2 Al at 1.91 Å and 2 Ga at 2.06 Å, where N had 2 Al at 1.88 Å and 2 Ga at 1.95 Å. At a charge of −1, it has 2 Al at 1.74 Å, where N had 2 Al at 1.88 Å and 2 Ga at 1.95 Å (of which 2 Ga are now 2.20 to 2.35 Å away), and lies 0.6 Å off the site.", "With self-interaction taken out, the study in r²SCAN traps an electron 0.55 eV from the conduction-band bottom, at a charge of 0. Methods can differ by half an eV or more on such a carrier, even on one structure.", "These further numbers aren't settled. A state at a charge of 0 isn't counted, since a carrier is bound less than in r²SCAN with its self-interaction taken out. If it is counted, then by HSE06's own states, at +1, 0 and −1, the metastable (+1/0) lies 0.09 eV below the conduction-band bottom.", "No starting structure put a second electron into the first one's distortion, so a state with two may lie lower than any here, which would deepen its level or add one.", "HSE06 often makes so wide a gap too narrow, by a few tenths of an eV or, in the widest, by over 2 eV, so levels may lie further from one edge or both than is given, and one just inside the true gap may be missed.", "The remaining notes are on the crystal's structure and ground state.", "Another structure of this formula, one from the Materials Project in space group Cm, lies 12 meV per atom below the crystal."], "on_the_method": {"known_error": "Twenty donors' levels were 0.13 eV from measured ones on average, but the eight deeper than 0.1 eV were 0.3 off and the worst 1.2."}}, "run_times": {"this_property": ["Our DFT code, r²SCAN single point (12 atoms, 80 k-points): 8 s on 4 vCPUs (AMD EPYC).", "Our DFT code, HSE06 single point with band energies (12 atoms, 36 k-points, bands at 1 k-point): 21 s on 16 vCPUs (AMD EPYC).", "Our DFT code, r²SCAN single point with band energies (12 atoms, 135 k-points, bands at 4 k-points): 12 s on 4 vCPUs (AMD EPYC).", "Our DFT code, r²SCAN DFPT Γ-point phonons, permittivity and Born charges with their ground state (12 atoms, 80 k-points, further k-points of its own for the field's response): 26 s on 16 vCPUs (AMD EPYC).", "pydefect, finite-size charge corrections, 18 runs: 2 to 5 s each on 4 vCPUs (AMD EPYC), summing to 56 s.", "Its runs, timed or not, include those on the perfect crystal, and the semilocal search for the defect's structures."]}}